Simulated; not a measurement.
{"formula": "Y5AgGa4", "space_group": "P4/mmm", "property": "plasma frequency and Fermi velocity", "method": {"name": "r²SCAN", "program": "The DFT code and BoltzTraP2 26.3.1", "known_error": "In our tests on 28 metals, its plasma frequencies missed the measured ones by 13% in the median and were mostly too high, most of all in the magnets Fe and FeSn, at 1.7 and 2.6 times the measured."}, "notes": ["BoltzTraP2 interpolated the bands from 588 irreducible k-points. The sums over the Fermi surface are at 300 K, without spin–orbit coupling. The plasma frequency is Drude's, unscreened. All electrons are taken to have one mean free path λ, which isn't calculated. Correlations that make electrons heavier are left out."], "structure": {"cell": {"a": 3.571, "c": 17.981}, "sites": [["Y", "1a", 0, 0, 0], ["Y", "2g", 0, 0, 0.198], ["Y", "2g", 0, 0, 0.3963], ["Ag", "1d", 0.5, 0.5, 0.5], ["Ga", "2h", 0.5, 0.5, 0.0986], ["Ga", "2h", 0.5, 0.5, 0.2986]], "relaxed_in": "r²SCAN", "starting_structure": "a calculated one from the Alexandria database"}, "values": {"plasma_frequency_eV": 2.93, "rms_fermi_velocity_1e5_m_per_s": 3.75, "resistivity_times_mean_free_path_1e-16_ohm_m2": 25.2, "lowest_plasma_frequency_eV": 1.89, "highest_plasma_frequency_eV": 3.33, "resistivity_times_mean_free_path_along_best_axis_1e-16_ohm_m2": 19.5, "resistivity_times_mean_free_path_along_worst_axis_1e-16_ohm_m2": 59.6}, "ground_state": {"method": "r²SCAN", "program": "dft", "energy_above_hull_meV_per_atom": 91, "magnetic_order": "none"}, "notes_on_the_results": {"notes": ["The plasma frequency is 3.33 eV in the ab plane and 1.89 along c, with a root mean square of 2.93. On their own k-mesh, these sums have 0.54 states per eV and atom at the Fermi level.", "The resistivity times λ is 19.5 × 10⁻¹⁶ Ω m² in the ab plane and 59.6 along c, with a harmonic mean of 25.2."]}, "run_times": {"this_property": ["r²SCAN single point with band energies (10 atoms, 256 k-points, bands at 45 k-points): 10 s on 4 vCPUs (AMD EPYC).", "r²SCAN single point with band energies, 6 runs (10 atoms, 256 k-points): from 9 s (bands at 108 k-points) to 17 s (bands at 320 k-points) on 16 vCPUs (AMD EPYC), summing to 82 s.", "BoltzTraP2, band interpolation and Boltzmann transport, 4 runs (10 atoms): from 4 s (9 bands, 45 irreducible k-points) to 6 s (10 bands, 588 irreducible k-points) on 4 vCPUs (AMD EPYC), summing to 20 s.", "Together these used 24 vCPU-minutes."]}}